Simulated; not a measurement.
{"formula": "Rb3K2NpS6", "space_group": "C2/m", "property": "refractive index and optical absorption", "method": {"name": "r²SCAN+rVV10 by independent particles, moved to HSE06's gap, without excitons, local fields, phonons or spin–orbit coupling", "program": "dft", "known_error": "In our tests on 54 crystals with direct gaps over 1.2 eV, it missed the refractive index measured below the gap by 3% on average, while Abbe numbers were about a quarter too high, and absorption near the edge was often only half the measured."}, "notes": ["The onsets share the error of HSE06's gap. In our three tests on gaps that end in an empty f level, HSE06 without spin–orbit coupling lay 0 to 1.1 eV above the measured optical gap.", "Coordinates of k are in the reciprocal axes of the conventional cell.", "The remaining notes are on the crystal's structure and ground state.", "With spin–orbit coupling a gap in r²SCAN+rVV10 is usually too narrow, so it needn't be nearer the real one than the gap without."], "caution": "Some of these results are doubtful; see the notes after them.", "values": {"refractive_index_at_long_wavelengths": 2.17, "electronic_permittivity": 4.72, "refractive_index_at_589_nm": 2.61, "refractive_index_at_589_nm_by_polarisation": {"along b": 2.59, "at 17° from a": 2.59, "at 36° from c": 2.64}, "birefringence_at_long_wavelengths": 0.021, "birefringence_at_589_nm": 0.047, "abbe_number": null, "onset_of_direct_absorption_at_1_per_μm_eV": 2.32, "onset_above_band_gap_eV": 0.47, "onset_of_direct_absorption_at_10_per_μm_eV": 2.37, "direct_absorption_at_589_nm_per_μm": 0.17, "efficiency_of_an_ideal_solar_cell_0.5_μm_thick_by_direct_absorption_percent": 15.0}, "structure": {"cell": {"a": 7.644, "b": 13.033, "c": 7.682, "beta": 109.12}, "sites": [["Rb", "2a", 0, 0, 0], ["Rb", "4g", 0, 0.3192, 0], ["K", "4h", 0, 0.164, 0.5], ["Np", "2d", 0, 0.5, 0.5], ["S", "4i", 0.3025, 0, 0.7039], ["S", "8j", 0.2022, 0.3632, 0.6982]], "relaxed_in": "r²SCAN+rVV10", "starting_structure": "a calculated one from the Alexandria database"}, "ground_state": {"method": "r²SCAN+rVV10", "program": "dft", "energy_above_hull_meV_per_atom": 123, "magnetic_order": "none"}, "notes_on_the_results": {"notes": ["Every transition is moved up by 1.26 eV, which makes the least direct gap 1.86 eV, as in HSE06. That is also its band gap.", "The transition across r²SCAN+rVV10's least direct gap, at the zone-boundary point k = (0, 1, 0.5), is forbidden or nearly so: its Kane energy 2|p|²/m is under 0.01 eV. No transition at that point up to 3.0 eV higher has a mean Kane energy of 1 eV.", "Direct absorption that is under 1 per μm, but can still matter in a thick piece, begins at the least direct gap of 1.86 eV.", "Some polarisation reaches 1 per μm at 1.92 eV, but from 2.00 to 2.31 eV none does, and only at 2.34 eV do they all. The first polarisation lies at 20° from a and the last at 29° from c, 21° apart. In between, the strongest absorption falls back to 0.00 per μm, at 2.25 eV.", "Up to 9 eV, the mean ε₂, smoothed by 0.1 eV, has 5 peaks, of which the lowest in energy and the most prominent are 7.9 at 2.5 eV, 3.7 at 3.3 eV, 4.0 at 4.4 eV and 9.5 at 5.3 eV.", "Light of 589 nm lies above the direct gap, so the index there is the real part of a complex one, which we haven't tested and which can change fast with the wavelength. The mean index doesn't rise from 656 nm to 486, where it is 2.47 and 1.86, so it has no Abbe number.", "Sunlight (AM1.5G) offers 18.1 mA/cm² above the band gap of 1.86 eV, of which a film 500 nm thick on a mirror, with no reflection at its front, absorbs 10.5. With only the radiative loss of a perfect absorber with that gap, a film's efficiency would be 15.0%. That is as uncertain as the absorption near the edge.", "The shift exceeds the gap that it corrects, so the strength of the absorption near the edge is uncertain. With an empty 5f shell, the real absorption can begin far under HSE06's gap. UO₃'s begins about 1 eV under it (Wei et al., Chem. Sci. 16, 6744, 2025), and uranyl salts absorb from 2.5 eV (Skrodzki et al., Sci. Rep. 8, 11629, 2018), though our HSE06 gives UO₂F₂ a gap of 5.0 eV. If p, d or f levels of Np form a band edge, spin–orbit coupling mixes them, which can brighten a weak or forbidden transition, though not one that parity forbids, and can shrink the spread between polarisations. r²SCAN+rVV10 misplaces the f levels of Np, so the transitions from or to them are unreliable.", "Spin–orbit coupling, which is left out, narrows the least direct gap by 0.34 eV, and may move the onsets by as much. The absorption at 589 nm could then be much stronger. A solar cell's efficiency could be far from this one.", "A weaker band lies below the main absorption, and the onset at 1 per μm may be either's.", "The remaining notes are on the crystal's structure and ground state.", "At its size, the gap in r²SCAN+rVV10 is typically 20 to 40% too narrow, by our tests, and can be under half the real one."]}, "run_times": {"this_property": ["HSE06 single point with band energies (12 atoms, 36 k-points, bands at 4 k-points): 2.1 min on 16 vCPUs (Intel Xeon).", "r²SCAN+rVV10 single point with independent-particle optics, 2 runs (12 atoms, 100 k-points): 24 s (1 k-point for the optics, 32 empty bands) and 4.2 min (76 empty bands, k·p interpolation between the k-points) on 16 vCPUs (Intel Xeon).", "Together these used 1.8 vCPU-hours."]}}